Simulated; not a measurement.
{"formula": "Ag2NiVS4", "space_group": "P-42m", "property": "band gap", "method": {"name": "HSE06, without phonons or spin–orbit coupling", "program": "dft", "known_error": "In our tests on 44 magnetic insulators of 3d metals, HSE06 missed the measured gap, mostly an edge of absorption, by 0.7 eV on average, and was usually too wide."}, "notes": ["Whether the gap is direct is judged in the zone of the magnetic cell, which is 4 times as large as the crystal's primitive cell and folds its bands.", "HSE06 can open a false gap in a magnetic chalcogenide, pnictide or intermetallic compound of V, Cr, Fe, Co or Ni that is really a metal, or make a real gap far too wide: in one of our tests three times the measured one.", "The remaining notes are on the crystal's structure and ground state.", "r²SCAN's large moments can open a gap in a chalcogenide or pnictide of Fe, Co or Ni that is really a metal, as FeSe is, though a real gap may also be over twice as wide.", "r²SCAN can choose the wrong magnetic order, or give one to a crystal that really has none."], "caution": "The crystal's structure or ground state is in some doubt; see the notes after the results.", "structure": {"cell": {"a": 5.912, "c": 5.423}, "sites": [["Ag", "2e", 0.5, 0, 0], ["Ni", "1b", 0.5, 0.5, 0.5], ["V", "1d", 0.5, 0.5, 0], ["S", "4n", 0.2902, 0.2902, 0.2521]], "relaxed_in": "r²SCAN", "starting_structure": "a calculated one from the Open Quantum Materials Database"}, "values": {"band_gap_eV": 1.64, "gap_type": "indirect, but nearly direct", "least_direct_gap_eV": 1.66, "sizes_of_the_largest_moments_within_atomic_spheres_μB": {"Ni": 1.0, "V": 0.47}}, "ground_state": {"method": "r²SCAN", "program": "dft", "energy_above_hull_meV_per_atom": 26, "band_gap_eV": 0.17, "magnetic_order": "antiferromagnetic"}, "notes_on_the_results": {"notes": ["The remaining notes are on the crystal's structure and ground state.", "In its magnetic order, a distortion shifts atoms by up to 0.05 Å, which is averaged out in the structure that is given."]}, "run_times": {"this_property": ["HSE06 single point with band energies, 2 runs (32 atoms, 18 k-points, bands at 5 k-points, spin-polarised): 2.0 to 3.4 min each on 32 vCPUs (AMD EPYC)."]}}